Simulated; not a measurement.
{"formula": "RbLiThTe3", "space_group": "Cmcm", "property": "effective masses", "method": {"name": "r²SCAN+rVV10 without spin–orbit coupling or phonons, as the bare bands' conductivity masses, averaged over each edge's carriers at 300 K", "program": "The DFT code and BoltzTraP2 26.3.1", "known_error": "We have no test on the bands of thorium, whose masses depend strongly on the functional."}, "notes": ["A carrier's mass is the harmonic mean over directions.", "The distance to the next band is the least at one k-point, among the states within 0.1 eV of the edge.", "Spin–orbit coupling splits a degenerate valence top, and can make the holes' density-of-states mass lighter.", "In reality an actinide's 5f bands are much changed by spin–orbit coupling and by correlation, which are left out, so the figures for any edge that is made of them are only a rough guide.", "Coordinates of k are in the reciprocal axes of the conventional cell.", "The remaining notes are on the crystal's structure and ground state.", "The gap in r²SCAN+rVV10 is typically 20 to 30% too narrow, by our tests.", "With spin–orbit coupling a gap in r²SCAN+rVV10 is usually too narrow, so it needn't be nearer the real one than the gap without."], "caution": "Some of these results are doubtful; see the notes after them.", "values": {"electron_mass_mₑ": 0.75, "electron_masses_by_direction_mₑ": {"along a": 0.4, "along b": 1.1, "along c": 1.7}, "electron_density_of_states_mass_mₑ": 0.85, "effective_density_of_conduction_states_at_300_K_per_cm3": 2e+19, "conduction_bottom_at": "zone-boundary point k = (0, 1, 0)", "distance_to_the_next_conduction_band_eV": 0.11, "hole_mass_mₑ": 1.5, "hole_masses_by_direction_mₑ": {"along b": 0.92, "along a": 1.9, "along c": 2.9}, "hole_density_of_states_mass_mₑ": 4.2, "effective_density_of_valence_states_at_300_K_per_cm3": 2.2e+20, "valence_top_at": "zone-boundary point k = (0, 0, 0.5)", "distance_to_the_next_valence_band_eV": 0.0}, "structure": {"cell": {"a": 4.582, "b": 15.536, "c": 11.92}, "sites": [["Rb", "4c", 0, 0.2553, 0.25], ["Li", "4c", 0, 0.5376, 0.25], ["Th", "4a", 0, 0, 0], ["Te", "4c", 0, 0.938, 0.25], ["Te", "8f", 0, 0.3681, 0.5541]], "relaxed_in": "r²SCAN+rVV10", "starting_structure": "a calculated one from the Open Quantum Materials Database"}, "ground_state": {"method": "r²SCAN+rVV10", "program": "dft", "energy_above_hull_meV_per_atom": 0, "magnetic_order": "none"}, "notes_on_the_results": {"notes": ["Two bands meet at the valence top, to within 5 meV.", "With spin–orbit coupling the valence top is at Γ, so the holes' masses may differ from these."]}, "run_times": {"this_property": ["r²SCAN+rVV10 single point with band energies, 6 runs (12 atoms, 24 k-points): from 12 s (bands at 34 k-points) to 32 s (bands at 256 k-points) on 16 vCPUs, summing to 2.1 min.", "r²SCAN+rVV10 single point with band energies (12 atoms, 24 k-points, bands at 1 k-point): 6 s on 4 vCPUs (AMD EPYC).", "BoltzTraP2, band interpolation and Boltzmann transport (12 atoms, 8 bands, 695 irreducible k-points): 15 s on 4 vCPUs (AMD EPYC).", "Together these used 35 vCPU-minutes."]}}